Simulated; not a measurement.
{"formula": "CaPtSi", "space_group": "P2_1/c", "property": "pair of antisites", "of": {"defect": "Pt and Si on each other's sites", "charge": 0}, "method": {"name": "r²SCAN supercell, relaxed in a fixed cell", "program": "dft", "known_error": "It wasn't checked against measurement; in our tests larger cells changed it by up to 0.52 eV, and may change it by more where the two atoms aren't neighbours or leave their sites."}, "notes": ["Two nearby atoms of unlike elements, from among Ca, Pt and Si, were exchanged in a supercell of 48 atoms that repeats every 9.7 Å, and all atoms were relaxed in the fixed cell.", "The values leave out spin–orbit coupling.", "The remaining notes are on the crystal's structure and ground state.", "A real form can lie above another if it is made at high pressure or temperature. DFT can also misrank two forms, as r²SCAN puts rutile above anatase, and hcp Co above bcc."], "structure": {"cell": {"a": 5.935, "b": 5.9, "c": 7.699, "beta": 117.79}, "sites": [["Ca", "4e", 0.2039, 0.1299, 0.3868], ["Pt", "4e", 0.3759, 0.6078, 0.3095], ["Si", "4e", 0.2381, 0.6221, 0.5556]], "relaxed_in": "r²SCAN", "starting_structure": "a calculated one from the Materials Project"}, "values": {"energy_to_exchange_two_nearby_atoms_eV": 1.65}, "ground_state": {"method": "r²SCAN", "program": "dft", "energy_above_hull_meV_per_atom": 23, "magnetic_order": "none"}, "notes_on_the_results": {"notes": ["The cheapest pair that stays exchanged is Pt–Si (2.35 Å), whose exchange takes 1.65 eV.", "The mean distance to the atoms that were nearest to each site goes from 2.39 to 2.45 Å with Si on Pt's site (2 Si and 1 Pt, which end at 2.34 to 2.51 Å) and from 2.39 to 2.65 Å with Pt on Si's site (1 Si and 2 Pt, which end at 2.34 to 2.83 Å). The distances that shorten by 0.4 Å or more, to under 3.6 Å, are 1 Pt–Si from 2.92 to 2.37 Å, 1 Pt–Si from 3.60 to 2.72 Å and 1 Si–Si from 3.87 to 3.35 Å. In all, 1 Si and 1 Pt move by 0.6 Å.", "One Ca lies 6.3 Å away, about as far as the supercell reaches, yet its bond to one Si, which is 4.5 Å from the defect, goes from 3.46 to 3.56 Å. So the distortion may be that of the defect and its copies together, and a lone one's may differ. A learned potential (PET-OMat) gave DFT its first guesses, and found no other low minimum by pushing the atoms around this pair, leaving aside any in which it goes back. Also relaxed: Pt–Si (2.39 Å), 0.21 eV higher; Pt–Si (2.44 Å), 0.31 eV higher; Ca–Pt (3.47 Å), 2.56 eV higher; Ca–Pt (3.38 Å) from its first guess, 2.65 eV higher; Ca–Pt (3.38 Å) from a pushed guess, 3.14 eV higher. Part of that comparison is only on the relaxation's coarser k-points. Ca–Pt (2.94 Å) and Ca–Si (3.15 Å) don't count, since on relaxing one of the two atoms goes back to its own site. Further pairs were relaxed only with that potential, which puts Ca–Pt (3.24 Å), Ca–Pt (3.15 Å), Ca–Si (3.04 Å) and 5 more higher, though it can misrank them.", "The remaining notes are on the crystal's structure and ground state.", "The crystal lies 23 meV per atom above another structure of this formula, one from the Materials Project in space group P2_13."]}, "run_times": {"this_property": ["The learned potential PET-OMat, relaxations of a supercell with an antisite pair, 2 runs (48 atoms): 82 s (13 defect positions) and 89 s (2 defect positions) on 16 vCPUs (AMD EPYC).", "r²SCAN relaxation in a fixed cell, 10 runs (48 atoms, 18 k-points): from 50 s (5 steps) to 3.4 min (14 steps) on 16 vCPUs (Intel Xeon), summing to 17 min.", "r²SCAN single point, 19 runs (48 atoms): from 64 s (18 k-points, spin-polarised) to 5.3 min (160 k-points) on 16 vCPUs (Intel Xeon), summing to 38 min.", "r²SCAN single point, 2 runs (12 atoms): 15 s (72 k-points) and 52 s (640 k-points) on 4 vCPUs.", "Together these used 15 vCPU-hours.", "Its runs, timed or not, include those on the perfect crystal."]}}